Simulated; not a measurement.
{"formula": "CsHo3Te5", "space_group": "Pnma", "property": "effective masses", "method": {"name": "r²SCAN+rVV10 without spin–orbit coupling or phonons, as the bare bands' conductivity masses, averaged over each edge's carriers at 300 K", "program": "Our DFT code and BoltzTraP2 26.3.1", "known_error": "We have no test with 4f electrons in the core, and in our tests against HSE06 with spin–orbit coupling, r²SCAN's mean masses were 8% off for the electrons of 12 semiconductors and 13% off for the holes of nine, which were mostly too light."}, "notes": ["A carrier's mass is the harmonic mean over directions.", "The distance to the next band is the least at one k-point, among the states within 0.1 eV of the edge.", "Spin–orbit coupling on its heavy atoms can change the masses markedly.", "Real 4f levels, which are left out, can lie within the gap, and then take the place of a band edge.", "The remaining notes are on the crystal's structure and ground state.", "Ho is calculated as trivalent, with its 4f electrons held in the core, so their moment and levels are left out. Its PAW file is pslibrary's, regenerated with an added f projector that was set by agreement with VASP.", "Without spin–orbit coupling, a narrow gap in r²SCAN+rVV10 of a compound of Sb, Te, Hg or Tl can be too wide as well as too narrow.", "With spin–orbit coupling a gap in r²SCAN+rVV10 is usually too narrow, so it needn't be nearer the real one than the gap without.", "The ground state's values with spin–orbit coupling are our DFT code's without it, plus the changes that VASP finds in r²SCAN, since our DFT code can't add it with our PAW files that hold 4f electrons in the core."], "caution": "The crystal's structure or ground state is in some doubt; see the notes after the results.", "structure": {"cell": {"a": 23.736, "b": 4.359, "c": 12.832}, "sites": [["Cs", "4c", 0.086, 0.25, 0.1387], ["Ho", "4c", 0.1763, 0.25, 0.7974], ["Ho", "4c", 0.196, 0.25, 0.4498], ["Ho", "4c", 0.4444, 0.25, 0.1097], ["Te", "4c", 0.048, 0.25, 0.7758], ["Te", "4c", 0.068, 0.25, 0.4415], ["Te", "4c", 0.3041, 0.25, 0.7903], ["Te", "4c", 0.3146, 0.25, 0.1232], ["Te", "4c", 0.3231, 0.25, 0.4583]], "relaxed_in": "r²SCAN+rVV10", "starting_structure": "a calculated one from the Materials Project"}, "values": {"electron_mass_mₑ": 0.39, "electron_masses_by_direction_mₑ": {"along b": 0.21, "along c": 0.35, "along a": 9.2}, "electron_density_of_states_mass_mₑ": 0.69, "effective_density_of_conduction_states_at_300_K_per_cm3": 1.4e+19, "conduction_bottom_at": "Γ", "distance_to_the_next_conduction_band_eV": 0.0, "hole_mass_mₑ": 0.53, "hole_masses_by_direction_mₑ": {"along b": 0.3, "along a": 0.61, "along c": 1.5}, "hole_density_of_states_mass_mₑ": 0.65, "effective_density_of_valence_states_at_300_K_per_cm3": 1.3e+19, "valence_top_at": "Γ", "distance_to_the_next_valence_band_eV": 0.0}, "ground_state": {"method": "r²SCAN+rVV10", "program": "our DFT code", "energy_above_hull_meV_per_atom": 0, "magnetic_order_without_4f_moments": "none"}, "notes_on_the_results": {"notes": ["The remaining notes are on the crystal's structure and ground state.", "The ground state's band edges weren't searched for again with spin–orbit coupling, so its gap with that may be too wide."]}, "run_times": {"this_property": ["Our DFT code, r²SCAN+rVV10 single point with band energies, 6 runs (36 atoms, 10 k-points): from 26 s (bands at 18 k-points) to 5.9 min (bands at 320 k-points) on 16 vCPUs (AMD EPYC), summing to 20 min.", "BoltzTraP2, band interpolation and Boltzmann transport (36 atoms, 12 bands, 558 irreducible k-points): 6 s on 4 vCPUs (AMD EPYC).", "Together these used 5.4 vCPU-hours."]}}